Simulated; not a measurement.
{"formula": "Ca8Ag2Sn", "space_group": "C2/m", "property": "relaxed structure and formation energy", "method": {"name": "r²SCAN", "program": "dft", "known_error": "On alloys and other crystals with few anions or none in our tests, it missed measured formation enthalpies by 0.05 eV per atom and volumes by 1.5% on average. Its competing phases and elements may have used any of our builds. Put on one zero, their energies agreed within 0.13 meV per atom in nine of ten, but about one magnetic run in fifty ended in another state."}, "notes": ["A learned potential took the relaxation's first steps, and DFT finished it. No distortion of lower symmetry was looked for, except any that an order of spins or orbitals brings, so the crystal may be unstable against one.", "The values with spin–orbit coupling rest on a further run, with no atom moved. All the others leave it out.", "The hull is built from a list of measured and predicted phases of these elements, in the same method. Most of those were relaxed by a learned potential and then loosely by DFT, which in a few left the potential's cell as it was.", "In our tests the cohesive energies of 22 transition metals missed by 0.4 eV per atom on average, and a compound carries its elements' errors in proportion.", "The states at the Fermi level are averaged over about 0.1 eV.", "A label such as Ca1 counts that element's sites, in the structure's order.", "The formation energy is relative to fcc Ca, fcc Ag and grey Sn.", "Our list of phases has no other structure of this formula, so none was compared.", "r²SCAN puts grey tin, the reference for Sn, about 0.1 eV per atom too far below white tin, the metal (against the real difference in Mehl et al., arXiv:2010.07168). So a metal's formation energy can be about 0.1 eV too high for each Sn atom, as our fit to measured intermetallics also finds, with a wide scatter. That changes its energy above the hull only where elemental Sn is a competing phase."], "caution": "Some of these results are doubtful; see the notes after them.", "structure": {"cell": {"a": 9.405, "b": 14.101, "c": 5.668, "beta": 105.01}, "sites": [["Ca", "4g", 0, 0.2362, 0], ["Ca", "4i", 0.3742, 0, 0.1876], ["Ca", "8j", 0.1962, 0.1283, 0.5864], ["Ag", "4h", 0, 0.3158, 0.5], ["Sn", "2a", 0, 0, 0]], "relaxed_in": "r²SCAN", "before_relaxation": {"source": "a calculated one from the Alexandria database", "space_group": "C2/m", "cell": {"a": 9.402, "b": 14.103, "c": 5.726, "beta": 105.47}, "sites": [["Ca", "4g", 0, 0.2353, 0], ["Ca", "4i", 0.3737, 0, 0.1861], ["Ca", "8j", 0.1969, 0.1276, 0.5869], ["Ag", "4h", 0, 0.3159, 0.5], ["Sn", "2a", 0, 0, 0]]}}, "values": {"formation_energy_eV_per_atom": -0.25, "energy_above_hull_meV_per_atom": 89, "cohesive_energy_eV_per_atom": 2.58, "band_gap_eV": 0.0, "states_at_fermi_level_per_eV_per_atom": 0.57, "unenhanced_sommerfeld_coefficient_mJ_per_K2_per_mol_of_atoms": 1.33, "density_g_per_cm3": 3.0, "volume_Å3_per_atom": 33.0, "magnetic_order": "none", "formation_energy_with_spin_orbit_eV_per_atom": -0.25, "band_gap_with_spin_orbit_eV": 0.0, "states_at_fermi_level_with_spin_orbit_per_eV_per_atom": 0.56, "dimensions_of_bonding": 3, "is_polar": false, "nearest_neighbours_Å": {"Ca–Ag": 3.05, "Ca–Sn": 3.33}, "neighbours": {"Ca1": "2 Ag at 3.05 Å, 1 Sn at 3.33 Å and 8 Ca at 3.67 to 4.13 Å", "Ca2": "2 Ag at 3.19 Å, 1 Sn at 3.40 Å and 8 Ca at 3.57 to 4.13 Å", "Ca3": "2 Ag at 3.12 and 3.19 Å (106° apart), 8 Ca at 3.57 to 3.84 Å and 2 Sn at 3.80 and 3.81 Å", "Ag": "8 Ca (2 at 3.05, 2 at 3.12 and 4 at 3.19 Å) [square antiprism]", "Sn": "12 Ca at 3.33 to 3.81 Å [cuboctahedron]"}, "lowest_mixture_of_other_formulas": [{"formula": "Ca3Ag", "space_group": "Pnma", "share_of_atoms": 0.727, "formation_energy_eV_per_atom": -0.178, "structure_is_by_analogy": true}, {"formula": "Ca2Sn", "space_group": "Pnma", "share_of_atoms": 0.273, "formation_energy_eV_per_atom": -0.766, "structure_is_from": "the Materials Project"}], "energy_above_that_mixture_meV_per_atom": 89}, "notes_on_the_results": {"notes": ["In a separate calculation of its elastic constants at 0 K, a strain lowered the structure's energy, so it came out mechanically unstable. These values are for it undistorted.", "No moments survive from a start with parallel spins."]}, "run_times": {"relaxation_and_ground_state": ["The learned potential PET-MAD, first guess at the structure, which DFT may not use (11 atoms): 9 s on 4 vCPUs (AMD EPYC).", "r²SCAN single point, 2 runs (11 atoms): 13 s (96 k-points, light settings) and 22 s (24 k-points, spin-polarised) on 4 vCPUs (AMD EPYC).", "r²SCAN single point, 2 runs (11 atoms): 10 s (270 k-points) and 14 s (96 k-points, spin-polarised, light settings) on 16 vCPUs (AMD EPYC).", "r²SCAN relaxation (11 atoms, 135 k-points, 5 steps): 15 s on 16 vCPUs (AMD EPYC).", "r²SCAN single point with band energies (11 atoms, 144 k-points, bands at 188 k-points): 17 s on 16 vCPUs (AMD EPYC).", "r²SCAN single point with density of states (11 atoms, 54 k-points, 432-point k-mesh for the density of states): 11 s on 16 vCPUs (AMD EPYC).", "r²SCAN+SOC single point with density of states (11 atoms, 54 k-points, 432-point k-mesh for the density of states): 49 s on 16 vCPUs (AMD EPYC).", "Together these used 34 vCPU-minutes."]}}